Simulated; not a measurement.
{"formula": "BaSr15", "space_group": "P4/mmm", "property": "magnetic moments under pressure", "method": {"name": "r²SCAN, from cells of slightly less and more volume with the shape and atoms relaxed, at 0 K", "program": "dft", "known_error": "In our tests of r²SCAN on three strongly magnetic metals, the net moment's fall with pressure was within 12% of the measured one in two of them, but three times too small in YFe₂, and in 29 crystals whose d ln m/d ln V was 1 or more, another meta-GGA found no magnetic order in half, and typically differed by a factor of two in the rest."}, "caution": "Some of these results are doubtful; see the notes after them.", "structure": {"cell": {"a": 6.125, "c": 24.692}, "sites": [["Ba", "1a", 0, 0, 0], ["Sr", "1b", 0, 0, 0.5], ["Sr", "1c", 0.5, 0.5, 0], ["Sr", "1d", 0.5, 0.5, 0.5], ["Sr", "2g", 0, 0, 0.2527], ["Sr", "2h", 0.5, 0.5, 0.2529], ["Sr", "4i", 0, 0.5, 0.1287], ["Sr", "4i", 0, 0.5, 0.3765]], "relaxed_in": "r²SCAN", "starting_structure": "a guess, made by putting other elements into another crystal's structure, and relaxing or resizing it with learned potentials"}, "values": {"hydrostatic_bulk_modulus_GPa": 11.9}, "ground_state": {"method": "r²SCAN", "program": "dft", "energy_above_hull_meV_per_atom": 9, "magnetic_order": "ferromagnetic"}, "notes_on_the_results": {"notes": ["With 2% less and more volume (steps of 0.02 in ln V), and the shape and atoms relaxed, in the same magnetic order, the pressure changes by +0.24 and −0.23 GPa, which is a bulk modulus of 11.9 GPa. Each 1% of volume changes a by 0.36% and c by 0.29%.", "The integral of the spin density's size, which is 0.29 μB per atom, changes by +0.13% when squeezed and by −0.29% when stretched, so d ln m/d ln V is −0.11. The net moment changes by −0.080 and +0.063 μB per formula unit.", "Its elastic constants didn't settle whether the structure is mechanically stable, and these results are for it with its symmetry kept.", "The remaining notes are on the crystal's structure and ground state.", "DFT often gives a metal weak moments that the real one lacks, so this one's may not be real."]}, "run_times": {"this_property": ["r²SCAN relaxation in a fixed cell, 7 runs (16 atoms, 98 k-points, spin-polarised): from 54 s (1 step) to 85 s (2 steps) on 16 vCPUs (AMD EPYC), summing to 7.8 min."]}}